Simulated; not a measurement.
{"formula": "Y2MgSnC", "space_group": "P4/mmm", "property": "Bader charges", "method": {"name": "r²SCAN, with Bader's analysis of the density", "program": "our DFT code", "known_error": "In our tests on over 100 crystals, our DFT code's and VASP's mean charges of an element differed by 0.01 e in the median, and by about 0.3 e at most, in perchlorates, where our DFT code's match a calculation with all the electrons."}, "notes": ["A Bader charge is not an oxidation state: in a salt it's usually smaller, and in an alloy it also counts how the atoms share the space.", "Our own script averages the atoms' charges, and gives any maximum of the density on a bond between two like atoms of a non-metal or metalloid to those atoms.", "Electrons between the atoms, as in an electride, count as an atom's unless the density has a maximum there.", "The values leave out spin–orbit coupling."], "values": {"mean_charges_e": {"Y": 1.68, "Mg": 1.57, "Sn": -2.3, "C": -2.62}, "mean_basin_volumes_Å3": {"Y": 16.2, "Mg": 6.8, "Sn": 45.5, "C": 22.5}}, "structure": {"cell": {"a": 4.932, "c": 4.408}, "sites": [["Y", "2e", 0, 0.5, 0.5], ["Mg", "1a", 0, 0, 0], ["Sn", "1c", 0.5, 0.5, 0], ["C", "1b", 0, 0, 0.5]], "relaxed_in": "r²SCAN", "starting_structure": "a calculated one from the Open Quantum Materials Database"}, "ground_state": {"method": "r²SCAN", "program": "our DFT code", "energy_above_hull_meV_per_atom": 0, "magnetic_order": "none"}, "run_times": {"this_property": ["Our DFT code, r²SCAN single point with Bader charges (5 atoms, 784 k-points): 11 s on 4 vCPUs (AMD EPYC)."]}}